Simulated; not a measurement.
{"formula": "CsBiSeS", "space_group": "R3m", "property": "band gap", "method": {"name": "HSE06, without phonons or spin–orbit coupling, but for the values that name the coupling", "program": "dft", "known_error": "In our tests on 56 compounds of Tl, Pb or Bi, HSE06 without spin–orbit coupling missed the measured gap by 0.5 eV on average, and was usually too wide."}, "notes": ["HSE06's band edges were sought on its k-mesh, at points where the ground state's bands lie at or near their edges, and where its own levels pointed to a narrower gap. So a place that symmetry doesn't fix is usually taken from those bands, and is only rough.", "The change that spin–orbit coupling makes to the gap is from HSE06 made self-consistent with it.", "In our tests on 16 gaps under 4 eV, HSE06 with the coupling was 0.2 eV narrower than measured on average, and it can be 1 eV narrower in an ionic crystal.", "Coordinates of k are in the reciprocal axes of the conventional cell."], "values": {"band_gap_eV": 1.83, "gap_type": "indirect", "valence_top_at": "near k = (0.23, 0.23, 1.5)", "conduction_bottom_at": "zone-boundary point k = (0, 0, 1.5)", "least_direct_gap_eV": 2.24, "least_direct_gap_at": "zone-boundary point k = (0, 0, 1.5)", "band_gap_with_spin_orbit_eV": 1.24, "least_direct_gap_with_spin_orbit_eV": 1.64}, "structure": {"cell": {"a": 4.227, "c": 24.643}, "sites": [["Cs", "3a", 0, 0, 0], ["Bi", "3a", 0, 0, 0.4937], ["Se", "3a", 0, 0, 0.2276], ["S", "3a", 0, 0, 0.7654]], "relaxed_in": "r²SCAN+rVV10", "starting_structure": "a calculated one from the Open Quantum Materials Database"}, "ground_state": {"method": "r²SCAN+rVV10", "program": "dft", "energy_above_hull_meV_per_atom": 3, "band_gap_eV": 1.5, "band_gap_with_spin_orbit_eV": 0.96, "magnetic_order": "none"}, "run_times": {"this_property": ["HSE06 single point with band energies, 2 runs (4 atoms): 8 s (32 k-points, bands at 1 k-point) and 31 s (100 k-points, bands at 4 k-points) on 16 vCPUs (Intel Xeon).", "HSE06+SOC single point with band energies (4 atoms, 32 k-points, bands at 1 k-point): 44 s on 16 vCPUs (Intel Xeon).", "Together these used 22 vCPU-minutes."]}}